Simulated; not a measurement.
{"formula": "La5Al2Ge2", "space_group": "Cmce", "property": "optical response and colour of a metal", "method": {"name": "r²SCAN", "program": "dft", "known_error": "In our tests on 21 metals, its reflectance near 633 nm missed the measured one by 4 percentage points in the median, but by 19 to 28 in copper, TiN and AuAl₂, and in an earlier test by 38 in VN."}, "notes": ["The spectrum is that of independent particles, without local fields or spin–orbit coupling. The free electrons' damping isn't calculated, but taken as 0.1 eV. The transitions between bands are smeared by 0.1 eV, and their lifetimes, which would smooth peaks and dips, are left out.", "A reflectance is a flat surface's at normal incidence, and the colour is that of its mirror reflection in daylight. They and ε are means over polarisations. The film is free-standing and has that mean ε, and the sunlight is AM1.5G. The sphere is far smaller than the wavelength, and a value for a range is a mean over photon energy.", "r²SCAN misplaces the f levels of La, so the transitions from or to them are unreliable.", "The lowest plasmon is taken as the first energy at which ε₁ rises through zero with an ε₂ under 2, or under 5 if that zero is sharp. The strongest peak of energy loss can lie far higher. Over 8 eV ε₁ often grazes zero, so the plasmon can be many eV wide, and another zero could have counted. Its energy hasn't been tested against measurement."], "structure": {"cell": {"a": 16.199, "b": 8.165, "c": 8.258}, "sites": [["La", "4a", 0, 0, 0], ["La", "16g", 0.1485, 0.1735, 0.331], ["Al", "8f", 0, 0.1118, 0.6124], ["Ge", "8d", 0.1982, 0, 0]], "relaxed_in": "r²SCAN", "starting_structure": "a guess, made by putting other elements into a known structure and scaling its cell"}, "values": {"unscreened_plasma_energy_of_free_electrons_eV": 1.9, "least_unscreened_plasma_energy_over_polarisations_eV": 0.85, "polarisation_of_plasmon_and_onset": "along b", "lowest_plasmon_eV": 12.45, "interband_onset_eV": null, "reflectance_percent": {"450 nm": 49, "550 nm": 50, "633 nm": 50, "650 nm": 50}, "permittivity_at_633_nm": {"ε1": 2.0, "ε2": 17}, "interband_ε2": {"0.5 eV": 63, "0.75 eV": 41, "1 eV": 29, "1.25 eV": 22, "1.5 eV": 19, "2 eV": 17, "3 eV": 11, "5 eV": 8.0}, "colour_CIELAB": {"L*": 76, "a*": -1, "b*": 1, "C*": 2}, "sunlight_absorbed_by_an_opaque_piece_percent": 47, "daylight_through_a_10_nm_film_percent": 28, "width_of_hyperbolic_range_eV": 0.0, "absorption_of_a_small_sphere_in_water_um2_per_um3": {"400 to 700 nm": 19, "700 to 1350 nm": 6.3}, "mean_interband_ε2_from_800_to_2500_nm": 32}, "ground_state": {"method": "r²SCAN", "program": "dft", "energy_above_hull_meV_per_atom": 66, "magnetic_order": "none"}, "notes_on_the_results": {"notes": ["The free electrons' plasma energy is 1.90 eV (0.9 along a, 2.4 along b and 2.0 along c). The plasmon is given for light polarised along b, where the crystal conducts best. That polarisation's ε₁ first rises through zero at 0.33 eV, but with an ε₂ of 75 that is too damped to count as a plasmon. The lowest zero that is sharp, or has little loss, is the plasmon at 12.45 eV.", "For light polarised along b, the ε₂ of the transitions between bands is already over 1 at 0.3 eV, the lowest energy that is looked at, so no onset is given. A clear window, in which it stays under 1 just above the plasmon, is looked for only where the plasmon lies under 5 eV.", "At 633 nm, by axis, ε is 7.5 + 18i along a, 0.61 + 16i along b and −2.0 + 16i along c. Depending on the polarisation, it reflects 47% along a, 49% along b and 53% along c, a contrast of 6 points.", "The absorption of a small sphere of it in water has no strong, clear peak between 0.5 and 5 eV, but rises to 54 μm² per μm³ by 5 eV. The sphere's plasmon needs ε₁ near −3.5 and a small ε₂.", "From 0.53 eV to 2.71 eV, ε₁ is negative for one polarisation and positive for another, and that is the widest of several such stretches. But to count as hyperbolic it has to be larger in size than ε₂ in both, and no such range is 0.05 eV wide. Within that stretch it comes nearest at 1.08 eV, where ε is 15 + 21i along a, −8.9 + 28i along b and −9.4 + 27i along c."]}, "run_times": {"this_property": ["r²SCAN single point with independent-particle optics (18 atoms, 144 k-points, 36-point k-mesh for the optics, 357 bands, k·p interpolation between the k-points): 92 s on 16 vCPUs (AMD EPYC)."]}}